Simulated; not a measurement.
{"formula": "Lu3Ru2Ge3", "space_group": "Cmcm", "property": "electric field gradients and quadrupole couplings", "method": {"name": "r²SCAN", "program": "dft", "known_error": "In our tests on 74 crystals, 83 quadrupole couplings of various elements lay typically 10% from the measured ones, and within 25% four times in five, though small ones can be far off."}, "notes": ["The gradients are for atoms at rest. Vzz is the tensor's principal value of largest size. A coupling is the size of eQVzz/h, for the isotope's tabulated quadrupole moment Q (Stone, IAEA, INDC(NDS)-0833, 2021). A site's number counts its element's sites in the structure's order.", "Spin–orbit coupling is left out, which can move the gradients at and beside Lu. In our tests it moved some heavy elements' by next to nothing, and Bi's in Bi₂Se₃ by over half."], "caution": "Some of these results are doubtful; see the notes after them.", "values": {"sites": {"Lu1": {"Vzz_1e21_V_per_m2": 14.5, "asymmetry": 0.83, "isotope": "175Lu", "quadrupole_coupling_size_MHz": 1226, "highest_NQR_line_MHz": 243}, "Lu2": {"Vzz_1e21_V_per_m2": -10.1, "asymmetry": 0.65, "isotope": "175Lu", "quadrupole_coupling_size_MHz": 853, "highest_NQR_line_MHz": 175}, "Ru": {"Vzz_1e21_V_per_m2": -6.06, "asymmetry": 0.54, "isotope": "101Ru", "quadrupole_coupling_size_MHz": 67.5, "highest_NQR_line_MHz": 19.2}, "Ge1": {"Vzz_1e21_V_per_m2": -2.69, "asymmetry": 0.99, "isotope": "73Ge", "quadrupole_coupling_size_MHz": 12.7, "highest_NQR_line_MHz": 1.94}, "Ge2": {"Vzz_1e21_V_per_m2": -7.88, "asymmetry": 0.82, "Vzz_axis": "along a", "isotope": "73Ge", "quadrupole_coupling_size_MHz": 37.3, "highest_NQR_line_MHz": 5.86}}}, "structure": {"cell": {"a": 4.2, "b": 10.581, "c": 13.638}, "sites": [["Lu", "4c", 0, 0.1482, 0.25], ["Lu", "8f", 0, 0.4223, 0.113], ["Ru", "8f", 0, 0.2873, 0.583], ["Ge", "4c", 0, 0.8398, 0.25], ["Ge", "8f", 0, 0.1143, 0.0408]], "relaxed_in": "r²SCAN", "starting_structure": "a calculated one from the Materials Project"}, "ground_state": {"method": "r²SCAN", "program": "dft", "energy_above_hull_meV_per_atom": 0, "magnetic_order": "none"}, "notes_on_the_results": {"notes": ["By Löwdin's projections, Ge1's p orbital along the axis of Vzz holds 1.11 electrons, and the two across it 1.06 each on average; Ge2's p orbital along the axis of Vzz holds 1.04 electrons, and the two across it 0.95 each on average. These counts move charge from anions to cations, so they compare only between sites with like neighbours, and to about 0.03 electron. In our tests an imbalance of under 0.2 electron followed the gradient poorly.", "At Lu1, Lu2 and Ru, a coarser mesh of k-points may change the gradient by up to a quarter, or by 0.04 × 10²¹ V/m² where it is small.", "Where the asymmetry is near 1, Vzz's sign and axis say little."]}, "run_times": {"this_property": ["r²SCAN single point with electric field gradients, 2 runs (16 atoms): 24 s (288 k-points) and 47 s (648 k-points) on 16 vCPUs (AMD EPYC).", "r²SCAN single point (16 atoms, 288 k-points): 32 s on 16 vCPUs (AMD EPYC).", "Together these used 27 vCPU-minutes."]}}